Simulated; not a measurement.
{"formula": "MnPdTe", "space_group": "F-43m", "property": "magnetic moments under pressure", "method": {"name": "r²SCAN, from cells of slightly less and more volume with the shape and atoms relaxed, at 0 K", "program": "dft", "known_error": "In our tests of r²SCAN on three strongly magnetic metals, the net moment's fall with pressure was within 12% of the measured one in two of them, but three times too small in YFe₂, and in 29 crystals whose d ln m/d ln V was 1 or more, another meta-GGA found no magnetic order in half, and typically differed by a factor of two in the rest."}, "notes": ["r²SCAN can give V, Cr or Mn moments that are too large, or that the real metal lacks, and may then make it far too soft. In one test, on ten metals in which a third or more of the atoms were of those elements and had at least 1 μB, three bulk moduli were 24 to 43% below the measured ones, and the rest within 18%.", "The values leave out spin–orbit coupling.", "The remaining notes are on the crystal's structure and ground state.", "r²SCAN can give a metal moments that are too large, or that the real one lacks, and can choose the wrong order.", "r²SCAN's large moments on Mn made several metals' volumes over 5% too large in our tests."], "caution": "The crystal's structure or ground state is in some doubt; see the notes after the results.", "structure": {"cell": {"a": 6.317}, "sites": [["Mn", "4a", 0, 0, 0], ["Pd", "4c", 0.25, 0.25, 0.25], ["Te", "4b", 0.5, 0.5, 0.5]], "relaxed_in": "r²SCAN", "starting_structure": "a calculated one from the Materials Project"}, "values": {"log_moment_slope_with_log_volume": 0.19, "hydrostatic_bulk_modulus_GPa": 89.4}, "ground_state": {"method": "r²SCAN", "program": "dft", "energy_above_hull_meV_per_atom": 58, "magnetic_order": "antiferromagnetic"}, "notes_on_the_results": {"notes": ["With 2% less and more volume (steps of 0.02 in ln V), and the shape and atoms relaxed, in the same magnetic order, the pressure changes by +1.87 and −1.70 GPa, which is a bulk modulus of 89.4 GPa.", "The integral of the spin density's size, which is 1.59 μB per atom, changes by −0.39% when squeezed and by +0.37% when stretched, so d ln m/d ln V is 0.19.", "The remaining notes are on the crystal's structure and ground state.", "Learned potentials relaxed some other structures of this formula and put them higher, and DFT didn't calculate them, so one may still be lower.", "The ground state's bands, in r²SCAN, touch or overlap only slightly, and that functional can close a real gap."]}, "run_times": {"this_property": ["r²SCAN relaxation in a fixed cell, 5 runs (12 atoms, 392 k-points, spin-polarised, 1 step): 28 to 40 s each on 16 vCPUs, summing to 2.9 min."]}}